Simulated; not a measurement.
{"formula": "AgBiMo2O8", "space_group": "I-4m2", "property": "Raman spectrum", "method": {"name": "harmonic modes at Γ, from force constants, Born charges and Raman tensors by perturbation theory in r²SCAN, with Placzek's formula for a powder's areas at 532 nm and 300 K, off resonance", "program": "The DFT code, with our own scripts for the modes, their symmetries and their areas", "known_error": "In our tests on 40 insulators, half of 110 measured Raman lines were met within 1.4%, and nine in ten within 7%; the line of largest area was the one that is measured strongest in 8 of 10 crystals (whose spectra we took from memory), and no efficiency was set against a measured one."}, "notes": ["Strongest means of largest area. Widths aren't calculated, and a narrow line may stand taller.", "A mode whose frequency is imaginary or zero has no Raman strength.", "Only a few kinds of bond are examined in naming a mode's motion, so it may also stretch others.", "Polar modes are given at their transverse frequencies, with only the Raman area that is scattered within about 15 cm⁻¹ of those. Their longitudinal and oblique waves scatter at other frequencies, and are left out of the lines, the total and the shares.", "A negative frequency is an imaginary one.", "The vibrations are calculated without spin–orbit coupling, which can shift them with such heavy atoms.", "Stability away from Γ wasn't calculated.", "The remaining notes are on the crystal's structure and ground state.", "r²SCAN puts Cu's and Ag's filled d levels too high, so such a compound's gap is typically 0.8 to 1.5 eV too narrow, and can close.", "With spin–orbit coupling a gap in r²SCAN is usually too narrow, so it needn't be nearer the real one than the gap without."], "caution": "Some of these results are doubtful; see the notes after them.", "values": {"lines_allowed_by_symmetry": 22, "strongest_line_cm-1": 884, "strongest_line_percent_of_area": 28, "strongest_line_efficiency_1e-9_per_cm_per_sr": 760, "total_efficiency_1e-9_per_cm_per_sr": 2700, "lines": [{"frequency_cm-1": -19, "symmetry": "E", "area_percent_of_strongest": null, "kinetic_energy_and_motion": "Bi 46%, O 38%; stretches Bi–O"}, {"frequency_cm-1": 54, "symmetry": "B2", "area_percent_of_strongest": 10, "kinetic_energy_and_motion": "Bi 63%, Ag 18%"}, {"frequency_cm-1": 73, "symmetry": "E", "area_percent_of_strongest": 12, "kinetic_energy_and_motion": "O 51%, Mo 23%, Ag 22%"}, {"frequency_cm-1": 87, "symmetry": "B2", "area_percent_of_strongest": 1, "kinetic_energy_and_motion": "Ag 54%, O 24%, Mo 21%"}, {"frequency_cm-1": 101, "symmetry": "E", "area_percent_of_strongest": 1, "kinetic_energy_and_motion": "O 39%, Ag 39%, Mo 17%; stretches Ag–O"}, {"frequency_cm-1": 122, "symmetry": "E", "area_percent_of_strongest": 3, "kinetic_energy_and_motion": "O 60%, Mo 34%"}, {"frequency_cm-1": 131, "symmetry": "B2", "area_percent_of_strongest": 1, "kinetic_energy_and_motion": "Mo 59%, O 30%; shifts MoO₄ groups"}, {"frequency_cm-1": 162, "symmetry": "E", "area_percent_of_strongest": 26, "kinetic_energy_and_motion": "O 65%, Mo 17%"}, {"frequency_cm-1": 264, "symmetry": "B1", "area_percent_of_strongest": 16, "kinetic_energy_and_motion": "O 100%; bends MoO₄ groups"}, {"frequency_cm-1": 269, "symmetry": "E", "area_percent_of_strongest": "<1", "kinetic_energy_and_motion": "O 83%, Mo 17%; bends MoO₄ groups"}, {"frequency_cm-1": 301, "symmetry": "B2", "area_percent_of_strongest": "<1", "kinetic_energy_and_motion": "O 79%, Mo 20%; bends MoO₄ groups"}, {"frequency_cm-1": 302, "symmetry": "A1", "area_percent_of_strongest": 53, "kinetic_energy_and_motion": "O 100%; bends MoO₄ groups"}, {"frequency_cm-1": 322, "symmetry": "B1", "area_percent_of_strongest": "<1", "kinetic_energy_and_motion": "O 100%; bends MoO₄ groups"}, {"frequency_cm-1": 328, "symmetry": "E", "area_percent_of_strongest": 2, "kinetic_energy_and_motion": "O 89%; bends MoO₄ groups"}, {"frequency_cm-1": 365, "symmetry": "A1", "area_percent_of_strongest": 21, "kinetic_energy_and_motion": "O 100%; bends MoO₄ groups"}, {"frequency_cm-1": 366, "symmetry": "B2", "area_percent_of_strongest": 13, "kinetic_energy_and_motion": "O 78%, Mo 20%; bends MoO₄ groups"}, {"frequency_cm-1": 776, "symmetry": "E", "area_percent_of_strongest": 8, "kinetic_energy_and_motion": "O 76%, Mo 24%; stretches Mo–O antisymmetrically"}, {"frequency_cm-1": 785, "symmetry": "B2", "area_percent_of_strongest": 7, "kinetic_energy_and_motion": "O 75%, Mo 24%; stretches Mo–O antisymmetrically"}, {"frequency_cm-1": 806, "symmetry": "B2", "area_percent_of_strongest": 21, "kinetic_energy_and_motion": "O 79%, Mo 21%; stretches Mo–O antisymmetrically"}, {"frequency_cm-1": 812, "symmetry": "E", "area_percent_of_strongest": 5, "kinetic_energy_and_motion": "O 81%, Mo 19%; stretches Mo–O antisymmetrically"}, {"frequency_cm-1": 884, "symmetry": "A1", "area_percent_of_strongest": 100, "kinetic_energy_and_motion": "O 100%; stretches Mo–O symmetrically"}, {"frequency_cm-1": 940, "symmetry": "A1", "area_percent_of_strongest": 58, "kinetic_energy_and_motion": "O 100%; stretches Mo–O symmetrically"}], "optical_modes_by_where_symmetry_allows_them": {"Raman": "4A1 + 2B1", "Raman and infrared": "7B2 + 9E", "neither Raman nor infrared": "2A2"}, "mean_electronic_permittivity": 4.52}, "structure": {"cell": {"a": 7.449, "c": 6.644}, "sites": [["Ag", "2a", 0, 0, 0], ["Bi", "2c", 0, 0.5, 0.25], ["Mo", "2b", 0, 0, 0.5], ["Mo", "2d", 0, 0.5, 0.75], ["O", "8i", 0.1946, 0, 0.6519], ["O", "8i", 0.3165, 0, 0.0795]], "relaxed_in": "r²SCAN", "starting_structure": "a calculated one from the Alexandria database"}, "ground_state": {"method": "r²SCAN", "program": "dft", "energy_above_hull_meV_per_atom": 61, "magnetic_order": "none"}, "notes_on_the_results": {"notes": ["In the vibration at 884 cm⁻¹, with the largest move of an atom taken as 0.1 Å, the first-order changes of length include −0.01 to +0.10 Å for Mo–O (1.77 to 1.78 Å long) and −0.09 to 0.00 Å for Ag–O (2.42 to 2.73 Å long, and changing most at 2.42).", "For the three strongest lines, the sites with at least 15% of the kinetic energy are: O2 (99%) in the A1 line at 884 cm⁻¹; O1 (99%) in the A1 line at 940 cm⁻¹; O1 (82%) and O2 (18%) in the A1 line at 302 cm⁻¹. An element's sites are numbered in the structure's order.", "With a least direct gap of only 2.32 eV in r²SCAN, the Raman strengths are rough, and in our test a gap of 1.2 eV gave ZnO the wrong strongest line. They grow fast as a gap narrows, so any error in the gap shows in them, and a laser of 2.33 eV that is near the real gap, or above it, gives other strengths, by resonance.", "The lowest frequency is too near zero to tell whether the crystal would distort, since for such a vibration a real one under 22 cm⁻¹ can't be told from an imaginary one.", "The remaining notes are on the crystal's structure and ground state.", "The crystal lies 61 meV per atom above another structure of this formula, one from OQMD in space group I-4."]}, "run_times": {"this_property": ["r²SCAN DFPT Γ-point phonons, permittivity and Born charges with their ground state (12 atoms, 5×5×5 k-mesh, further k-points of its own for the field's response): 58 s on 16 vCPUs (Intel Xeon).", "r²SCAN DFPT Raman tensors and χ⁽²⁾ with their ground state (12 atoms, 4×4×4 k-mesh, further k-points of its own for the field's response): 71 s on 16 vCPUs (Intel Xeon).", "Together these used 34 vCPU-minutes."]}}